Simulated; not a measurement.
{"formula": "FeTe2", "space_group": "Pnnm", "property": "formation and cohesive energy", "units": {"formation energy": "eV per atom", "cohesive energy": "eV per atom"}, "notes": ["These energies are for 0 K, without zero-point motion, and without spin–orbit coupling unless their method names it.", "The starting structure is a calculated one from the Materials Project, with 6 atoms in the primitive cell.", "Each ground state has the lowest of a few collinear magnetic orders, which needn't be the real crystal's.", "A method without structure_from relaxed the crystal itself. Its time sums all of its runs on this crystal, with any search of magnetic orders. A method with structure_from starts from that ground state, whose runs its time leaves out, and so does one with relaxed_again_from, which then relaxes the crystal by its own method. Runs on elements and free atoms, which many crystals share, are mostly left out too. Machines differ, so like runs' times can differ severalfold. K-points are counted before symmetry."], "calculated": {"the local density approximation": [{"method": "LDA", "program": "our DFT code", "notes": ["Its PAW files were made for PBE, and in tests two programs' LDA formation energies typically differed by 0.01 eV per atom, and by 0.02 in oxides."], "values": {"formation energy": -0.252}, "magnetic_order": "none", "vCPU_hours": 0.31, "longest_run": "Our DFT code, LDA single point (12 atoms, 144 k-points, spin-polarised, light settings): 27 s on 4 vCPUs (Intel Xeon)"}], "GGAs": [{"method": "AM05", "program": "VASP 6.6.1", "values": {"formation energy": -0.234}, "magnetic_order": "none", "notes_on_the_results": {"notes": ["Its formation energy is from hcp Fe (space group P6_3/mmc, antiferromagnetic in AM05, unlike the real metal; AM05 puts this form 46 meV per atom lower than bcc Fe) and trigonal Te (space group P3_121)."]}}, {"method": "BLYP", "program": "our DFT code", "values": {"formation energy": -0.035}, "magnetic_order": "none", "vCPU_hours": 0.28, "longest_run": "Our DFT code, BLYP single point (12 atoms, 112 k-points, spin-polarised, light settings): 32 s on 4 vCPUs (Intel Xeon)"}, {"method": "PBE", "program": "VASP 6.6.1", "values": {"formation energy": -0.173}, "magnetic_order": "none"}, {"method": "PBE", "program": "our DFT code", "values": {"formation energy": -0.17}, "magnetic_order": "none", "vCPU_hours": 0.31, "longest_run": "Our DFT code, PBE single point (12 atoms, 5×5×5 k-mesh, spin-polarised, light settings): 31 s on 4 vCPUs (Intel Xeon)"}, {"method": "PBEsol", "program": "our DFT code", "values": {"formation energy": -0.244}, "magnetic_order": "none", "vCPU_hours": 0.32, "longest_run": "Our DFT code, PBEsol single point (12 atoms, 147 k-points, spin-polarised, light settings): 32 s on 4 vCPUs (Intel Xeon)", "notes_on_the_results": {"notes": ["Its formation energy is from hcp Fe (space group P6_3/mmc, antiferromagnetic in PBEsol, unlike the real metal; PBEsol puts this form 37 meV per atom lower than bcc Fe) and trigonal Te (space group P3_121)."]}}, {"method": "PBEsol", "program": "VASP 6.6.1", "values": {"formation energy": -0.245}, "magnetic_order": "none", "notes_on_the_results": {"notes": ["Its formation energy is from hcp Fe (space group P6_3/mmc, antiferromagnetic in PBEsol, unlike the real metal; PBEsol puts this form 36 meV per atom lower than bcc Fe) and trigonal Te (space group P3_121)."]}}, {"method": "revPBE", "program": "our DFT code", "values": {"formation energy": -0.126}, "magnetic_order": "none", "vCPU_hours": 0.28, "longest_run": "Our DFT code, revPBE single point (12 atoms, 5×5×5 k-mesh, spin-polarised, light settings): 41 s on 4 vCPUs (Intel Xeon)"}, {"method": "RPBE", "program": "our DFT code", "values": {"formation energy": -0.092}, "magnetic_order": "none", "vCPU_hours": 0.31, "longest_run": "Our DFT code, RPBE single point (12 atoms, 120 k-points, spin-polarised, light settings): 58 s on 4 vCPUs (Intel Xeon)"}], "GGAs with dispersion forces": [{"method": "BEEF-vdW", "program": "VASP 6.6.1", "values": {"formation energy": -0.09}, "magnetic_order": "none"}, {"method": "optB88-vdW", "program": "VASP 6.6.1", "values": {"formation energy": -0.17}, "magnetic_order": "none"}, {"method": "PBE+D3", "program": "our DFT code", "values": {"formation energy": -0.254}, "magnetic_order": "none", "vCPU_hours": 0.31, "longest_run": "Our DFT code, PBE+D3 single point (12 atoms, 147 k-points, spin-polarised, light settings): 40 s on 4 vCPUs (Intel Xeon)"}, {"method": "rev-vdW-DF2", "program": "VASP 6.6.1", "values": {"formation energy": -0.202}, "magnetic_order": "none"}, {"method": "revPBE+D3", "program": "our DFT code", "values": {"formation energy": -0.289}, "magnetic_order": "none", "vCPU_hours": 0.25, "longest_run": "Our DFT code, revPBE+D3 single point (12 atoms, 144 k-points, spin-polarised, light settings): 34 s on 4 vCPUs (Intel Xeon)"}, {"method": "rVV10", "program": "VASP 6.6.1", "values": {"formation energy": -0.092}, "magnetic_order": "none"}, {"method": "vdW-DF-cx", "program": "VASP 6.6.1", "values": {"formation energy": -0.225}, "magnetic_order": "none"}, {"method": "vdW-DF2", "program": "VASP 6.6.1", "values": {"formation energy": -0.011}, "magnetic_order": "none"}, {"method": "vdW-DF3-opt2", "program": "VASP 6.6.1", "values": {"formation energy": -0.213}, "magnetic_order": "none"}], "meta-GGAs": [{"method": "LAK", "program": "VASP 6.6.1", "notes": ["The ground state's runs didn't search the filling of the open d or f shell, so a state of lower energy, perhaps with a gap, may have been missed."], "values": {"formation energy": 0.008}, "magnetic_order": "antiferromagnetic"}, {"method": "MS2", "program": "VASP 6.6.1", "values": {"formation energy": -0.33}, "magnetic_order": "none"}, {"method": "OFR2", "program": "VASP 6.6.1", "notes": ["In our tests this functional took one or more elements, which it isn't run on, to energies that seem too low by over 0.1 eV per atom. A compound could do the same."], "values": {"formation energy": -0.219}, "magnetic_order": "none"}, {"method": "revTPSS", "program": "VASP 6.6.1", "notes": ["In our tests this functional took one or more elements, which it isn't run on, to energies that seem too low by over 0.1 eV per atom. A compound could do the same."], "values": {"formation energy": -0.199}, "magnetic_order": "none"}, {"method": "r²SCAN", "program": "our DFT code", "values": {"formation energy": -0.065, "cohesive energy": 3.13}, "magnetic_order": "none", "vCPU_hours": 0.52, "longest_run": "Our DFT code, r²SCAN single point (12 atoms, 5×5×5 k-mesh, spin-polarised, light settings): 41 s on 4 vCPUs (Intel Xeon)"}, {"method": "r²SCAN", "program": "VASP 6.6.1", "values": {"formation energy": -0.068, "cohesive energy": 3.13}, "magnetic_order": "none"}, {"method": "r²SCAN+D3", "program": "our DFT code", "values": {"formation energy": -0.113}, "magnetic_order": "none", "vCPU_hours": 0.66, "longest_run": "Our DFT code, r²SCAN+D3 single point (12 atoms, 144 k-points, spin-polarised, light settings): 35 s on 16 vCPUs (Intel Xeon)"}, {"method": "r²SCAN+D4", "program": "our DFT code", "values": {"formation energy": -0.1}, "magnetic_order": "none", "vCPU_hours": 0.72, "longest_run": "Our DFT code, r²SCAN+D4 relaxation (6 atoms, 280 k-points, spin-polarised, 6 steps): 50 s on 16 vCPUs (Intel Xeon)"}, {"method": "r²SCAN+rVV10", "program": "our DFT code", "values": {"formation energy": -0.103, "cohesive energy": 3.41}, "magnetic_order": "none", "vCPU_hours": 0.69, "longest_run": "Our DFT code, r²SCAN+rVV10 relaxation (6 atoms, 280 k-points, spin-polarised, 6 steps): 46 s on 16 vCPUs (Intel Xeon)"}, {"method": "r²SCAN-L", "program": "VASP 6.6.1", "notes": ["In our tests this functional took one or more elements, which it isn't run on, to energies that seem too low by over 0.1 eV per atom. A compound could do the same."], "values": {"formation energy": -0.135}, "magnetic_order": "none"}, {"method": "r²SCAN+rVV10, corrected for spin–orbit coupling", "program": "our DFT code", "structure_from": "r²SCAN+rVV10", "spin_orbit_shift_from": {"formation energy": "r²SCAN+rVV10+SOC in our DFT code"}, "values": {"formation energy": -0.095}, "vCPU_hours": 0.036, "longest_run": "Our DFT code, r²SCAN+rVV10+SOC single point with band energies (6 atoms, 90 k-points, bands at 16 k-points): 8 s on 16 vCPUs (AMD EPYC)"}, {"method": "r²SCAN, corrected for spin–orbit coupling", "program": "our DFT code", "structure_from": "r²SCAN", "spin_orbit_shift_from": {"formation energy": "r²SCAN+SOC in our DFT code"}, "values": {"formation energy": -0.056}, "vCPU_hours": 0.017, "longest_run": "Our DFT code, r²SCAN+SOC single point with band energies (6 atoms, 90 k-points, bands at 16 k-points): 15 s on 4 vCPUs (Intel Xeon)"}], "hybrid functionals": [{"method": "B3LYP", "program": "our DFT code", "values": {"formation energy": 0.035}, "magnetic_order": "none", "vCPU_hours": 1.7, "longest_run": "Our DFT code, B3LYP single point (6 atoms, 90 k-points, spin-polarised): 1.8 min on 16 vCPUs (AMD EPYC)"}, {"method": "HSE06", "program": "our DFT code", "values": {"formation energy": -0.023}, "magnetic_order": "none", "vCPU_hours": 1.7, "longest_run": "Our DFT code, HSE06 single point (6 atoms, 90 k-points, spin-polarised): 2.0 min on 16 vCPUs (AMD EPYC)"}, {"method": "HSE06+D3", "program": "our DFT code", "values": {"formation energy": -0.15}, "magnetic_order": "none", "vCPU_hours": 1.7, "longest_run": "Our DFT code, HSE06+D3 single point (6 atoms, 90 k-points, spin-polarised): 85 s on 16 vCPUs (Intel Xeon)"}, {"method": "HSEsol", "program": "our DFT code", "values": {"formation energy": -0.088}, "magnetic_order": "none", "vCPU_hours": 3.3, "longest_run": "Our DFT code, HSEsol relaxation (6 atoms, 90 k-points, 7 steps): 3.5 min on 16 vCPUs (Intel Xeon)"}, {"method": "PBE0", "program": "our DFT code", "values": {"formation energy": -0.038}, "magnetic_order": "none", "vCPU_hours": 2.2, "longest_run": "Our DFT code, PBE0 single point (6 atoms, 90 k-points, spin-polarised): 2.9 min on 16 vCPUs (Intel Xeon)"}, {"method": "r²SCAN0", "program": "our DFT code", "values": {"formation energy": -0.076}, "magnetic_order": "ferromagnetic", "vCPU_hours": 7.7, "longest_run": "Our DFT code, r²SCAN0 relaxation (6 atoms, 90 k-points, spin-polarised, 9 steps): 20 min on 16 vCPUs (AMD EPYC)"}, {"method": "r²SCANh", "program": "our DFT code", "values": {"formation energy": 0.005}, "magnetic_order": "none", "vCPU_hours": 2.2, "longest_run": "Our DFT code, r²SCANh single point (6 atoms, 90 k-points, spin-polarised): 3.4 min on 16 vCPUs (Intel Xeon)"}, {"method": "HSE06, corrected for spin–orbit coupling", "program": "our DFT code", "structure_from": "HSE06", "spin_orbit_shift_from": {"formation energy": "r²SCAN+SOC in our DFT code"}, "values": {"formation energy": -0.014}, "vCPU_hours": 0.21, "longest_run": "Our DFT code, HSE06+SOC single point with band energies (6 atoms, 32 k-points, bands at 3 k-points): 43 s on 16 vCPUs (AMD EPYC)"}]}, "without_a_value": [{"methods": ["optB86b-vdW in VASP"], "why": "It ran, and gave no value of this that we count. Its report says: Elemental Fe couldn't be calculated in optB86b-vdW, so there is no formation energy."}, {"methods": ["PBE+U in our DFT code"], "why": "It ran, and gave no value of this that we count."}, {"methods": ["SCAN in VASP"], "why": "Our set-up doesn't run it."}]}